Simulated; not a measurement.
{"formula": "CaGeSiO5", "space_group": "C2/c", "property": "point defect", "of": {"defect": "Fe on Ge's site"}, "method": {"name": "HSE06 supercell at one k-point, with the atoms held where r²SCAN left them after a search in PBEsol, and corrected for its size", "program": "VASP 6.6.1, with our DFT code for the band gap and the permittivities, and pydefect 0.10.1 for the correction", "known_error": "Twelve levels of V to Ni in five semiconductors, none an oxide or halide, lay 0.2 eV too near the valence band on average and up to 0.75."}, "notes": ["Charges from +2 to −4 were calculated, in a supercell of 80 atoms whose images lie 9.6 Å apart. There, at one mean-value k-point, away from Γ, VASP relaxed 35 defect structures with PBEsol, and then, with r²SCAN, the best at each charge that the defect held. A relaxation stops, often at its first step in the second functional, once it is predicted to gain under 4 meV more in the first or 8 meV in the second, and that gain is counted. One that runs out of steps may have up to 50 meV left. The size correction (after Kumagai and Oba) uses a static permittivity of 9.5 to 11.9 by axis.", "VASP then ran HSE06 on five of the defect's structures and on the perfect cell, with the atoms held. Those are the states that were stable in r²SCAN or might become so, with any other spin that lay lowest in PBEsol but that neither of the two could hold, and the hybrid hasn't tested any other charge. The valence-band top is the perfect cell's highest level, moved by r²SCAN's step from its k-point to the true top, and the gap of 5.7 eV is HSE06's by our DFT code.", "Where Fe has a partly filled d or f shell, its levels are less sure, since its structures and spins come from semilocal functionals, and a hybrid too can misplace such a shell.", "Only the nearest neighbours are listed, so longer bonds may be left out.", "The remaining notes are on the crystal's structure and ground state.", "The gap in r²SCAN is typically 20 to 30% too narrow, by our tests."], "caution": "Some of these results are doubtful; see the notes after them.", "values": {"host_band_gap_eV": 5.72, "stable_charges": [1, 0, -1, -2], "transition_levels": [{"charges": "+1/0", "above_valence_band_eV": 0.39, "below_conduction_band_eV": 5.33}, {"charges": "0/-1", "above_valence_band_eV": 1.73, "below_conduction_band_eV": 3.99}, {"charges": "-1/-2", "above_valence_band_eV": 4.61, "below_conduction_band_eV": 1.11}]}, "structure": {"cell": {"a": 6.483, "b": 8.606, "c": 6.767, "beta": 113.52}, "sites": [["Ca", "4e", 0, 0.3326, 0.25], ["Ge", "4a", 0, 0, 0], ["Si", "4e", 0, 0.6843, 0.25], ["O", "4e", 0, 0.0714, 0.25], ["O", "8f", 0.1014, 0.2063, 0.6121], ["O", "8f", 0.1887, 0.433, 0.9148]], "relaxed_in": "r²SCAN", "starting_structure": "a calculated one from the Open Quantum Materials Database"}, "ground_state": {"method": "r²SCAN", "program": "our DFT code", "energy_above_hull_meV_per_atom": 0, "magnetic_order": "none"}, "notes_on_the_results": {"notes": ["As the Fermi level rises through the gap, the defect's charge goes from +1 to 0, then −1, then −2. (+1/0) lies 0.39 eV above the valence-band top and 5.33 eV below the conduction-band bottom. (0/−1) lies 1.73 eV above the valence-band top and 3.99 eV below the conduction-band bottom. (−1/−2) lies 4.61 eV above the valence-band top and 1.11 eV below the conduction-band bottom.", "Counting from the valence-band top, the study from r²SCAN's energies, in the same gap, has (+1/0) at 1.19 eV; (0/−1) at 2.47 eV; (−1/−2) at 4.91 eV.", "At a charge of −2, with four unpaired electrons and 93% of the atoms' spin on one Fe, it has 6 O at 1.89 to 2.23 Å, where Ge had 6 O at 1.80 to 1.95 Å. At a charge of −1, with five unpaired electrons and 87% of the atoms' spin on one Fe, it has 6 O at 1.87 to 2.09 Å, where Ge had 6 O at 1.80 to 1.95 Å. At a charge of 0, with four unpaired electrons and 89% of the atoms' spin on one Fe, it has 6 O at 1.77 to 2.04 Å, where Ge had 6 O at 1.80 to 1.95 Å. At a charge of +1, with three unpaired electrons and 82% of the atoms' spin on one Fe, it has 6 O at 1.76 to 1.93 Å, where Ge had 6 O at 1.80 to 1.95 Å.", "In HSE06 some of the charge is in a band at a charge of +2, so that state is left out.", "HSE06 often makes so wide a gap too narrow, by a few tenths of an eV or, in the widest, by over 2 eV, so levels may lie further from one edge or both than is given, and one just inside the true gap may be missed."]}, "run_times": {"this_property": ["Our DFT code, r²SCAN single point (16 atoms, 63 k-points): 8 s on 4 vCPUs (AMD EPYC).", "Our DFT code, HSE06 single point with band energies (16 atoms, 30 k-points, bands at 1 k-point): 46 s on 16 vCPUs (AMD EPYC).", "Our DFT code, r²SCAN single point with band energies (16 atoms, 135 k-points, bands at 4 k-points): 15 s on 4 vCPUs (AMD EPYC).", "Our DFT code, r²SCAN DFPT Γ-point phonons, permittivity and Born charges with their ground state (16 atoms, 63 k-points, further k-points of its own for the field's response): 18 s on 16 vCPUs (AMD EPYC).", "pydefect, finite-size charge corrections, 39 runs: 2 to 3 s each on 4 vCPUs (AMD EPYC), summing to 96 s.", "Its runs, timed or not, include those on the perfect crystal, and the semilocal search for the defect's structures."]}}